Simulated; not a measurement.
{"formula": "Fe2RhO", "space_group": "P3m1", "property": "electric field gradients and quadrupole couplings", "method": {"name": "r²SCAN", "program": "dft", "known_error": "In our tests on 74 crystals, none a known magnet or with a U, 83 quadrupole couplings lay typically 10% from the measured ones, but small ones can be far off, and in four salts with nearly degenerate d orbitals Fe's Mössbauer splittings were mostly 1.6 to 3 times too large."}, "notes": ["The gradients are for atoms at rest. Vzz is the tensor's principal value of largest size. A coupling is the size of eQVzz/h, for the isotope's tabulated quadrupole moment Q (Stone, IAEA, INDC(NDS)-0833, 2021). A site's number counts its element's sites in the structure's order.", "The gradients are those of the magnetic state, whose order, uneven filling of the orbitals or slight distortion can give a site a gradient or an asymmetry that the structure's symmetry forbids. Where it makes a site's atoms differ, the largest is given. An NQR line leaves out the hyperfine field of that order, which would split it.", "The remaining notes are on the crystal's structure and ground state.", "r²SCAN can give a metal moments that are too large, or that the real one lacks, and can choose the wrong order."], "caution": "Some of these results are doubtful; see the notes after them.", "structure": {"cell": {"a": 2.822, "c": 7.063}, "sites": [["Fe", "1a", 0, 0, 0], ["Fe", "1b", "1/3", "2/3", 0.426], ["Rh", "1c", "2/3", "1/3", 0.7146], ["O", "1a", 0, 0, 0.2635]], "relaxed_in": "r²SCAN", "starting_structure": "a calculated one from the Open Quantum Materials Database"}, "values": {"sites": {"Fe1": {"Vzz_1e21_V_per_m2": -3.5, "asymmetry": 0.0}, "Fe2": {"Vzz_1e21_V_per_m2": -2.53, "asymmetry": 0.0}, "Rh": {"Vzz_1e21_V_per_m2": null}, "O": {"Vzz_1e21_V_per_m2": 4.04, "asymmetry": 0.0, "Vzz_axis": "along c (towards a neighbouring Fe)", "isotope": "17O", "quadrupole_coupling_size_MHz": 2.5, "highest_NQR_line_MHz": 0.75}}}, "ground_state": {"method": "r²SCAN", "program": "dft", "energy_above_hull_meV_per_atom": 229, "magnetic_order": "antiferromagnetic"}, "notes_on_the_results": {"notes": ["In 10²¹ V/m², Vzz comes out as −1.35 (asymmetry 0.00) at Rh. That isn't given as a value, since it changes much with the k-points.", "By Löwdin's projections, O's p orbital along the axis of Vzz holds 1.67 electrons, and the two across it 1.74 each on average. These counts move charge from anions to cations, so they compare only between sites with like neighbours, and to about 0.03 electron. In our tests an imbalance of under 0.2 electron followed the gradient poorly.", "At Fe1 and Fe2, a coarser mesh of k-points may change the gradient by up to a quarter, or by 0.04 × 10²¹ V/m² where it is small.", "The remaining notes are on the crystal's structure and ground state.", "The ground state leaves out spin–orbit coupling, which is strong on Rh, and can change or remove the moments, and with them the order and any gap."]}, "run_times": {"this_property": ["r²SCAN single point with electric field gradients, 2 runs (8 atoms, spin-polarised): 37 s (2,420 k-points) and 65 s (4,500 k-points) on 16 vCPUs (AMD EPYC).", "r²SCAN single point (8 atoms, 972 k-points, spin-polarised): 49 s on 4 vCPUs (AMD EPYC).", "Together these used 30 vCPU-minutes."]}}